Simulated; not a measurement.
{"formula": "C2H5CdN3O5S", "space_group": "P-1", "property": "Bader charges", "method": {"name": "r²SCAN+rVV10, with Bader's analysis of the density", "program": "our DFT code", "known_error": "In our tests on over 100 crystals, our DFT code's and VASP's mean charges of an element differed by 0.01 e in the median, and by about 0.3 e at most, in perchlorates, where our DFT code's match a calculation with all the electrons."}, "notes": ["Sites are numbered by element in the order of the structure's list, and are given only where an element's atoms differ by 0.05 e or more.", "A Bader charge is not an oxidation state: in a salt it's usually smaller, and in an alloy it also counts how the atoms share the space.", "Our own script averages the atoms' charges, and gives any maximum of the density on a bond between two like atoms of a non-metal or metalloid to those atoms.", "The remaining notes are on the crystal's structure and ground state.", "The gap in r²SCAN+rVV10 is typically 20 to 30% too narrow, by our tests."], "structure": {"cell": {"a": 5.517, "b": 7.774, "c": 9.347, "alpha": 77.82, "beta": 72.68, "gamma": 86.57}, "sites": [["Cd", "1a", 0, 0, 0], ["Cd", "1h", 0.5, 0.5, 0.5], ["C", "2i", 0.0034, 0.5663, 0.7706], ["C", "2i", 0.2958, 0.7301, 0.773], ["O", "2i", 0.2233, 0.2657, 0.5339], ["O", "2i", 0.2565, 0.9476, 0.1593], ["O", "2i", 0.2935, 0.6954, 0.3517], ["O", "2i", 0.3324, 0.137, 0.8034], ["O", "2i", 0.4615, 0.6811, 0.0841], ["N", "2i", 0.0889, 0.3419, 0.1208], ["N", "2i", 0.0951, 0.7629, 0.8824], ["N", "2i", 0.2468, 0.6084, 0.7011], ["H", "2i", 0.0379, 0.2763, 0.5642], ["H", "2i", 0.1065, 0.5262, 0.2558], ["H", "2i", 0.2704, 0.3395, 0.044], ["H", "2i", 0.2574, 0.1924, 0.6247], ["H", "2i", 0.4762, 0.7953, 0.7444], ["S", "2i", 0.4203, 0.7976, 0.1941]], "relaxed_in": "r²SCAN+rVV10", "starting_structure": "a measured one from the Crystallography Open Database"}, "values": {"mean_charges_e": {"Cd": 1.41, "C": 1.1, "O": -1.38, "N": -0.99, "H": 0.44, "S": 4.07}, "charges_of_unlike_sites_e": {"O1": -1.24, "O2": -1.41, "O3": -1.41, "O4": -1.42, "O5": -1.42, "N1": -0.89, "N2": -0.78, "N3": -1.3, "H1": 0.63, "H2": 0.2, "H3": 0.58, "H4": 0.63, "H5": 0.16}, "mean_basin_volumes_Å3": {"Cd": 14.7, "C": 8.8, "O": 16.7, "N": 13.2, "H": 3.3, "S": 3.5}}, "ground_state": {"method": "r²SCAN+rVV10", "program": "our DFT code", "energy_above_hull_meV_per_atom": 146, "magnetic_order": "none"}, "notes_on_the_results": {"notes": ["The basins leave out 6% of the cell, where the density is under 0.001 electrons per bohr³."]}, "run_times": {"this_property": ["Our DFT code, r²SCAN+rVV10 single point with Bader charges (34 atoms, 112 k-points): 23 s on 16 vCPUs (AMD EPYC)."]}}